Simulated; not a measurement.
{"formula": "LaO2", "space_group": "P-1", "property": "effective masses", "method": {"name": "r²SCAN without spin–orbit coupling or phonons, as the bare bands' conductivity masses, averaged over each edge's carriers at 300 K", "program": "The DFT code and BoltzTraP2 26.3.1", "known_error": "We have no test on magnets or on bands as narrow as its electrons' and holes', whose masses depend strongly on the functional, and whose real carriers often hop as small polarons."}, "notes": ["A carrier's mass is the harmonic mean over directions.", "The distance to the next band is the least at one k-point, among the states within 0.1 eV of the edge.", "A density-of-states mass is that of one band with both spins which would hold as many carriers.", "The moments are held in their order, which a real crystal may have lost at 300 K. Another order, even of nearly the same energy, can halve or double a heavy mass.", "Coordinates of k are in the reciprocal axes of the conventional cell.", "The remaining notes are on the crystal's structure and ground state.", "Where the moments lie on non-metals, the gap in r²SCAN can be far narrower than a hybrid functional's.", "r²SCAN can choose the wrong magnetic order, or give one to a crystal that really has none."], "caution": "Some of these results are doubtful; see the notes after them.", "values": {"electron_mass_mₑ": 9.4, "electron_masses_by_direction_mₑ": {"at 5° from [101]": 6.7, "at 18° from [1−10]": 9.9, "at 18° from [11−1]": 15}, "electron_density_of_states_mass_mₑ": 6.4, "effective_density_of_conduction_states_at_300_K_per_cm3": 4.1e+20, "conduction_bottom_at": "near k = (0.35, −0.43, 0.02)", "distance_to_the_next_conduction_band_of_its_spin_eV": 3.65, "distance_to_the_conduction_bottom_of_the_other_spin_eV": 3.5, "hole_mass_mₑ": 3.1, "hole_masses_by_direction_mₑ": {"at 21° from [1−10]": 1.9, "at 11° from c": 3.3, "at 23° from [110]": 6.6}, "hole_density_of_states_mass_mₑ": 2.0, "effective_density_of_valence_states_at_300_K_per_cm3": 6.9e+19, "valence_top_at": "zone-boundary point k = (0.5, 0, 0.5)", "distance_to_the_next_valence_band_of_its_spin_eV": 0.1, "distance_to_the_valence_top_of_the_other_spin_eV": 0.16}, "structure": {"cell": {"a": 3.952, "b": 6.009, "c": 7.028, "alpha": 67.08, "beta": 74.56, "gamma": 88.49}, "sites": [["La", "1a", 0, 0, 0], ["La", "2i", 0.3592, 0.4173, 0.2987], ["O", "2i", 0.1306, 0.96, 0.5447], ["O", "2i", 0.159, 0.3787, 0.6793], ["O", "2i", 0.4868, 0.2302, 0.0439]], "relaxed_in": "r²SCAN", "starting_structure": "a calculated one from the Alexandria database"}, "ground_state": {"method": "r²SCAN", "program": "dft", "energy_above_hull_meV_per_atom": 70, "magnetic_order": "ferromagnetic", "kind_of_order_is_decided_in_this_method": false}, "notes_on_the_results": {"notes": ["HSE06 puts the conduction bottom at zone-boundary point k = (0.5, −0.5, 0), so the electrons' masses may differ from these.", "The gap of these bands, 0.85 eV, is well under HSE06's, 2.29, so their edges may be other states than the real ones, or have other shapes.", "The remaining notes are on the crystal's structure and ground state.", "The crystal lies 70 meV per atom above another structure of this formula, one built by analogy with a form of NdO₂, in space group C2/m.", "The magnetic order is undecided, since the lowest states are too close to rank with confidence.", "The gap depends on the order: in r²SCAN and on the same k-points, another state, with opposed spins and no net moment, has a gap that is 0.08 eV wider."]}, "run_times": {"this_property": ["r²SCAN single point with band energies, 6 runs (9 atoms, 324 k-points, spin-polarised): from 21 s (bands at 1 k-point) to 33 s (bands at 320 k-points) on 16 vCPUs (AMD EPYC), summing to 2.6 min.", "BoltzTraP2, band interpolation and Boltzmann transport (9 atoms, 8 bands, 477 irreducible k-points): 20 s on 4 vCPUs (Intel Xeon).", "Together these used 43 vCPU-minutes."]}}